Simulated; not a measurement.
{"formula": "BaOsO5", "space_group": "Imm2", "property": "electric field gradients and quadrupole couplings", "method": {"name": "r²SCAN", "program": "dft", "known_error": "These runs use's own PAW data, which differ from the ground state's."}, "notes": ["The gradients are for atoms at rest. Vzz is the tensor's principal value of largest size. A coupling is the size of eQVzz/h, for the isotope's tabulated quadrupole moment Q (Stone, IAEA, INDC(NDS)-0833, 2021). A site's number counts its element's sites in the structure's order.", "Spin–orbit coupling is left out, which can move the gradients at and beside Os. In our tests it moved some heavy elements' by next to nothing, and Bi's in Bi₂Se₃ by over half.", "We haven't compared a gradient at Os with measurement, so the known error doesn't cover it.", "The remaining notes are on the crystal's structure and ground state.", "The gap in r²SCAN is typically 20 to 30% too narrow, by our tests."], "values": {"sites": {"Ba": {"Vzz_1e21_V_per_m2": 13.3, "asymmetry": 0.51, "isotope": "137Ba", "quadrupole_coupling_size_MHz": 76.0, "highest_NQR_line_MHz": 39.6}, "Os": {"Vzz_1e21_V_per_m2": 55.9, "asymmetry": 0.05, "Vzz_axis": "along c (towards a neighbouring O)", "isotope": "189Os", "quadrupole_coupling_size_MHz": 1161, "highest_NQR_line_MHz": 581}, "O1": {"Vzz_1e21_V_per_m2": 7.5, "asymmetry": 0.43, "isotope": "17O", "quadrupole_coupling_size_MHz": 4.64, "highest_NQR_line_MHz": 1.35}, "O2": {"Vzz_1e21_V_per_m2": 8.02, "asymmetry": 0.59, "isotope": "17O", "quadrupole_coupling_size_MHz": 4.96, "highest_NQR_line_MHz": 1.4}, "O3": {"Vzz_1e21_V_per_m2": 7.93, "asymmetry": 0.29, "isotope": "17O", "quadrupole_coupling_size_MHz": 4.91, "highest_NQR_line_MHz": 1.45}}}, "structure": {"cell": {"a": 6.467, "b": 8.643, "c": 4.605}, "sites": [["Ba", "2a", 0, 0, 0], ["Os", "2b", 0, 0.5, 0.0698], ["O", "2b", 0, 0.5, 0.4451], ["O", "4c", 0.2254, 0, 0.4954], ["O", "4d", 0, 0.3034, 0.9586]], "relaxed_in": "r²SCAN", "starting_structure": "a calculated one from the Alexandria database"}, "ground_state": {"method": "r²SCAN", "program": "dft", "energy_above_hull_meV_per_atom": 50, "magnetic_order": "none"}, "notes_on_the_results": {"notes": ["By Löwdin's projections in the DFT code, Os's d orbitals hold 5.38 electrons, and dxy + dx²−y² − (dxz + dyz)/2 − dz² is −0.03, with z along the axis of Vzz. These counts move charge from anions to cations, so they compare only between sites with like neighbours, and to about 0.03 electron. A positive imbalance makes Vzz more positive, but uneven p orbitals, which aren't counted, often outweigh it.", "The remaining notes are on the crystal's structure and ground state.", "The crystal lies 50 meV per atom above another structure of this formula, one from our own calculations in space group R32."]}, "run_times": {"this_property": ["r²SCAN single point with electric field gradients (7 atoms, 288 k-points): 21 s on 4 vCPUs (Intel Xeon).", "r²SCAN single point (7 atoms, 288 k-points): 16 s on 4 vCPUs (Intel Xeon).", "Together these used 2.5 vCPU-minutes."]}}